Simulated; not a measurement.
{"formula": "NaLiHSiB3O8", "space_group": "P2_1/c", "property": "the elastic constants, and the bulk, shear and Young's moduli", "method": {"name": "small strains, starting from the crystal as relaxed in AM05", "program": "VASP 6.6.1", "run_in": "AM05", "as_run": ["VASP strained the relaxed crystal, in AM05."], "in_general": "The cell is strained slightly along each independent direction, its atoms are relaxed, and the elastic constants are read from the stresses, in the ground state's own method and magnetic order. The moduli are Hill's means for a dense polycrystal at 0 K. They say how a perfect crystal gives at first, and nothing of when it yields or breaks. Our DFT code, VASP or ABINIT gives the forces and stresses, and our own scripts fit the constants to them. Outside our DFT code they also relax the atoms, and they correct VASP's stress for its cutoff."}, "notes": ["VASP strained the relaxed crystal, in AM05."], "values": {"bulk_modulus_in_GPa": 51, "shear_modulus_in_GPa": 35, "Young's_modulus_in_GPa": 85}, "structure": {"cell": {"a": 6.811, "b": 13.953, "c": 7.772, "beta": 124.57}, "sites": [["Na", "4e", 0.0207, 0.0087, 0.242], ["Li", "4e", 0.4581, 0.2, 0.121], ["H", "4e", 0.2977, 0.6132, 0.0581], ["Si", "4e", 0.0481, 0.7464, 0.7149], ["B", "4e", 0.229, 0.1534, 0.677], ["B", "4e", 0.3233, 0.6508, 0.5888], ["B", "4e", 0.4576, 0.0067, 0.7149], ["O", "4e", 0.0253, 0.1541, 0.6999], ["O", "4e", 0.1312, 0.6596, 0.3661], ["O", "4e", 0.1816, 0.2234, 0.5148], ["O", "4e", 0.244, 0.0542, 0.613], ["O", "4e", 0.2774, 0.7133, 0.7154], ["O", "4e", 0.3245, 0.5473, 0.6453], ["O", "4e", 0.4491, 0.1761, 0.8737], ["O", "4e", 0.4568, 0.5904, 0.1728]], "relaxed_in": "AM05", "starting_structure": "a measured one from the Crystallography Open Database"}, "notes_on_the_results": {"notes": ["Elastic constants in GPa (atoms relaxed under strains of about 1%, x along a and y in the plane of a and b): C₁₁ = 112, C₁₂ = 22.2, C₁₃ = 8.2, C₂₂ = 99.0, C₂₃ = 36.5, C₃₃ = 119, C₄₄ = 31.4, C₅₅ = 41.1, C₆₆ = 27.1, C₁₅ = 3.5, C₂₅ = 2.3, C₃₅ = 13.1, C₄₆ = 11.5.", "A polycrystal, by Hill's mean: bulk modulus 51.0 GPa, shear modulus 34.8 GPa, Young's modulus 85.1 GPa, Poisson's ratio 0.22."]}, "run_times": {"this_calculation": ["The learned potential PET-OMat, finite-difference Hessian to precondition DFT's relaxation, 9 runs (60 atoms): 22 to 42 s each on 4 vCPUs (AMD EPYC), summing to 5.1 min.", "VASP, AM05 relaxation in a fixed cell for the elastic constants, 9 runs (60 atoms, 40 k-points): from 7.5 min (2 steps) to 80 min (7 steps) on 32 vCPUs (AMD EPYC), summing to 5.7 h.", "Together these used 184 vCPU-hours."]}}